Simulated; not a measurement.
{"formula": "CdH3SI3", "space_group": "Pm", "property": "effective masses", "method": {"name": "r²SCAN+rVV10 without spin–orbit coupling or phonons, as the bare bands' conductivity masses, averaged over each edge's carriers at 300 K", "program": "The DFT code and BoltzTraP2 26.3.1", "known_error": "In our tests against HSE06 with spin–orbit coupling, r²SCAN's mean masses were 8% off for the electrons of 12 semiconductors and 13% off for the holes of nine, which were mostly too light."}, "notes": ["A carrier's mass is the harmonic mean over directions.", "The distance to the next band is the least at one k-point, among the states within 0.1 eV of the edge.", "Spin–orbit coupling on its heavy atoms can change the masses markedly.", "The remaining notes are on the crystal's structure and ground state.", "The gap in r²SCAN+rVV10 is typically 20 to 30% too narrow, by our tests.", "With spin–orbit coupling a gap in r²SCAN+rVV10 is usually too narrow, so it needn't be nearer the real one than the gap without."], "structure": {"cell": {"a": 6.894, "b": 4.644, "c": 7.221, "beta": 98.78}, "sites": [["Cd", "1a", 0, 0, 0], ["H", "1b", 0.4089, 0.5, 0.4607], ["H", "2c", 0.6018, 0.2883, 0.6526], ["S", "1b", 0.6079, 0.5, 0.5144], ["I", "1a", 0.1552, 0, 0.3692], ["I", "1a", 0.5859, 0, 0.9247], ["I", "1b", 0.0906, 0.5, 0.8022]], "relaxed_in": "r²SCAN+rVV10", "starting_structure": "a calculated one from the Alexandria database"}, "values": {"electron_mass_mₑ": 0.3, "electron_masses_by_direction_mₑ": {"along b": 0.22, "at 7° from c": 0.32, "at 7° from the normal to the bc plane": 0.44}, "electron_density_of_states_mass_mₑ": 0.3, "effective_density_of_conduction_states_at_300_K_per_cm3": 4.2e+18, "conduction_bottom_at": "Γ", "distance_to_the_next_conduction_band_eV": 1.18, "hole_mass_mₑ": 1.8, "hole_masses_by_direction_mₑ": {"along c": 1.2, "along b": 1.3, "normal to the bc plane": 37}, "hole_density_of_states_mass_mₑ": 4.8, "effective_density_of_valence_states_at_300_K_per_cm3": 2.7e+20, "valence_top_at": "Γ", "distance_to_the_next_valence_band_eV": 0.0}, "ground_state": {"method": "r²SCAN+rVV10", "program": "dft", "energy_above_hull_meV_per_atom": 40, "magnetic_order": "none"}, "notes_on_the_results": {"notes": ["The remaining notes are on the crystal's structure and ground state.", "The crystal's relaxation began in space group P1 with 8 atoms in the primitive cell, and ended within 0.03 Å of the higher symmetry of space group Pm."]}, "run_times": {"this_property": ["r²SCAN+rVV10 single point with band energies, 5 runs (8 atoms, 48 k-points): from 6 s (bands at 122 k-points) to 21 s (bands at 320 k-points) on 16 vCPUs, summing to 80 s.", "BoltzTraP2, band interpolation and Boltzmann transport (8 atoms, 4 bands, 656 irreducible k-points): 10 s on 4 vCPUs (AMD EPYC).", "Together these used 22 vCPU-minutes."]}}